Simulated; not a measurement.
{"property": "adsorption energy beyond DFT", "adsorbate": "NH3", "adsorbate_name": "ammonia", "adsorbate_formula": "H3N", "surface": "Ru(0001), with a quarter layer of O in hcp hollows (2×2)", "series": ["Adsorption of the hydrides of C, N, O and F on Ru(0001), with a quarter layer of O in hcp hollows (2×2), changing the element", "Adsorption of the hydrides of group 15 on Ru(0001), with a quarter layer of O in hcp hollows (2×2), changing the element", "Adsorption of ammonia and the methylamines on Ru(0001), with a quarter layer of O in hcp hollows (2×2), changing the number of methyl groups", "Adsorption of ammonia and the primary amines, RNH2, on Ru(0001), with a quarter layer of O in hcp hollows (2×2), changing the group R", "Adsorption of NHx on Ru(0001), with a quarter layer of O in hcp hollows (2×2), changing the number of H", "Adsorption of NH3 on metals with adsorbed O, changing the metal, with its usual cover of O", "Adsorption of NH3 on the metals, nitrides and oxides that meet in selective deposition, changing the surface", "Adsorption of NH3 on Ru(0001), changing how the surface is ended"], "definition": "The energy of the slab with one adsorbate, less those of the relaxed clean slab and the free adsorbate, so that a negative one means binding. It has no zero-point, thermal or spin–orbit term.", "slab": "The slab was cut from the bulk crystal, with 4 atomic layers. The lowest 2 are held at the bulk's places. Its cell has 64 Ru and 4 O, and one adsorbate on one side, which is 0.99 per nm².", "structures": "A value beyond DFT is from single points on r²SCAN+rVV10's lattice and structures, and not at its own minimum. The structure with the adsorbate is the lowest found in which it stays whole, from poses that learned potentials proposed. Its N is bonded to 1 Ru of the surface.", "methods": {"RPA": "Exact exchange and the RPA's correlation on PBEsol's orbitals, with PAW, cutoffs of 570 eV for the orbitals and 200 eV for the response, and the DFT code's own corrections for that cutoff and for the mesh. It takes the whole slab, without spin, in a cell 22 Å high, with a shifted 2×2 mesh, and the free adsorbate in a box. The slab has Fermi–Dirac smearing of 0.1 eV.", "the functionals": "Plane-wave PAW DFT, with a dipole correction and Gaussian smearing of 0.2 eV, extrapolated to none. r²SCAN+rVV10 relaxed the slabs at a cutoff of 570 eV with a shifted 2×2 mesh, and their energies are single points with a shifted 3×3 mesh. rev-vdW-DF2, vdW-DF2 and RPBE each relaxed the lowest structure and its references again, with no search of its own (so a looser form may be lower in it) and with the slab scaled to its own lattice, at 510 eV (570 for vdW-DF2). The free adsorbate is in a box, at Γ with 0.01 eV of smearing. The DFT code's cutoffs are the middle of a smooth edge, and its single points have its search for lower electronic states. The slab's runs have no spin."}, "known_errors": {"beyond DFT": "This sort of face and adsorbate is unchecked against measurements. Against 16 measured energies of NH₃ and small organic molecules on Cu, Ag, Au and Pt, RPA erred by 0.12 eV (18%) on average, and missed our marks for changes between like cases; r²SCAN+rVV10 erred by 0.22 eV (31%) in the same cases. In tests of convergence alone, a finer mesh or a higher response cutoff moved the RPA by 0.01 eV (1%) on average.", "the functionals": "This sort of face wasn't checked against measurements. On others r²SCAN+rVV10 mostly bound small adsorbates too strongly, with mean errors of 23% for atoms, radicals and CO on bare metals, 31% for other molecules there and 41% on bare conducting compounds. Against the RPA on its own structures, on Cu, Ru, Mo and TiN, r²SCAN+rVV10 bound molecules more strongly by 0.42 eV on average (44%, in 38 cases), and atoms and radicals by 0.45 eV (12%, in 17). rev-vdW-DF2 did so by 21% and 13%. In 70 random cases, two searches that were at least as thorough as this one differed by over 0.05 eV in five (by up to 1.2 eV, or about 50%), and in a sixth only one of them found a minimum with the molecule whole. So a lower structure is missed in a few per cent or more. In 25 cases, 1.3 to 2 times the area moved the energy by 0.02 eV on average (1%), and 0.19 at most. On ten metallic faces two more held layers moved CO's and O's energies by 0.06 eV on average (2%), and by 0.13 at most."}, "adsorption_energy_eV": {"RPA": -1.46, "r²SCAN+rVV10": -1.65, "rev-vdW-DF2": -1.51, "vdW-DF2": -1.2, "RPBE": -0.92}, "agreement": "All the methods agree on the sign.", "structure": {"about": "In Å, from the slab's nearest atom, with z along the outward normal.", "cell_ang": [[10.788, 0.0, 0.0], [-5.394, 9.343, 0.0], [0.0, 0.0, 24.0]], "adsorbate": ["N 0.00 0.01 2.18", "H -0.83 -0.47 2.54", "H 0.00 0.96 2.53", "H 0.83 -0.47 2.54"], "nearest_atoms_of_the_slab": ["Ru 0.00 0.00 0.00", "O 0.01 3.09 1.20", "O -2.67 -1.55 1.20", "O 2.68 -1.55 1.20", "Ru -1.43 2.30 0.04", "Ru 1.44 2.30 0.05", "Ru -2.71 0.09 0.04", "Ru 2.71 0.09 0.04", "Ru -1.27 -2.40 0.05", "Ru 1.28 -2.39 0.04"]}, "run_times": ["the RPA on PBEsol's orbitals, in the DFT code, 2 runs (68 to 72 atoms): 153 to 154 s each on one H200.", "the RPA on PBEsol's orbitals, for the free adsorbate, in the DFT code (4 atoms): 13 s on one H100."]}